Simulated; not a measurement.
{"material": "amorphous Al₃₆Ge₃₀Zr₁₉La₁₅ oxide", "nominal_atomic_percent": {"Al": 13.11, "Ge": 10.93, "La": 5.46, "O": 63.57, "Zr": 6.92}, "how_its_cells_were_made": "The learned potential PET-MAD-S 1.6 cooled 6 melts of about 101 atoms (starting temperature 3100 to 3900 K) at 69 to 85 K/ps, with its pressure corrected to DFT's, to 45% of their starting temperature, and then to 300 K in a few ps. VASP, in r²SCAN+rVV10 without spin, then relaxed each glass's atoms and volume at 0 K. Springs kept the hot anions from pairing. So fast a quench leaves more disorder than a real glass has, and the composition may really crystallise or unmix.", "cells": 6, "density": {"method": "The volume that VASP's r²SCAN+rVV10 gave after the learned potential's quench.", "known_error": "It was 4% from the measured density (root mean square) in 45 oxide glasses and dense films.", "g_per_cm3": 4.61}, "thermal_conductivity": {"method": "Calculated by the harmonic theory of Allen and Feldman, in r²SCAN+rVV10 without spin, by our plane-wave PAW DFT code. That relaxed each cell's atoms again at its volume, to 0.003 eV/Å, and found its force constants by perturbation theory, at 500 eV and Γ. They were interpolated to 4×4×4 wavevectors, with the long-ranged forces of the Born charges. A mode's diffusivity sums its couplings to the others by the heat flux, and we gave that sum's delta function a Gaussian's standard deviation of 1.1 to 1.3 meV, which is four spacings of the lower half of the modes. The modes have Bose–Einstein statistics, and the structure is frozen at every temperature. Anharmonicity, the long free paths of sound waves, any electrons' heat and a film's interfaces are left out.", "known_error": "It usually reads low, and it failed its check on films. For about 55 bulk oxide glasses at room temperature, it gave a median 0.8 of the measured value, and 0.65 to 1.1 for eight in ten. About a quarter of those were measured as diffusivities, which we multiplied by our own heat capacities. For 19 oxide and nitride films the median was 0.8 too, but that range was 0.5 to 1.6, and it predicted the changes between one laboratory's films no better than assuming none. In–Zn and In–Ga–Zn oxides read 0.45 to 0.75, and no oxide of Hf or Zr could be checked. Other temperatures are nearly unchecked, and the cold values can be much lower still, as Si₃N₄'s was at 100 K.", "numerical_tests": "In tests on three to fourteen oxide cells each, other k-points, a higher cutoff or HSE06 moved the value at 300 K by under 2%. Twice the atoms moved Al₂O₃'s by 2%, and SiO₂'s by −1 ± 8%. VASP's force constants, with our own sum, agreed within 3% in two cells.", "at_300_k_w_per_m_k": 0.849, "its_standard_error_over_the_cells": 0.006, "by_cell_at_300_k_w_per_m_k": {"1": 0.83, "2": 0.871, "3": 0.849, "4": 0.856, "5": 0.848, "6": 0.84}, "thermal_diffusivity_at_300_k_mm2_per_s": 0.369, "by_temperature_w_per_m_k": {"100 K": 0.415, "150 K": 0.582, "200 K": 0.701, "250 K": 0.787, "300 K": 0.849, "400 K": 0.929, "500 K": 0.974, "600 K": 1.0}}, "minimum_thermal_conductivity": {"method": "Cahill and Pohl's formula, for comparison, with the speeds of sound from Voigt's averages of VASP's r²SCAN+rVV10 elastic constants. For those a learned potential proposed how the ions follow a strain.", "known_error": "For about 75 oxides and nitrides, the value at 300 K was a median 1.0 times the measured one, and 0.7 to 1.6 for eight in ten. Such cells' Young's moduli average about a fifth under the measured ones, so the speeds are probably a tenth low.", "longitudinal_and_transverse_speeds_km_per_s": [5.56, 2.93], "at_300_k_w_per_m_k": 1.0, "at_high_temperature_w_per_m_k": 1.2}, "thermodynamics": {"method": "Our harmonic sums over the same r²SCAN+rVV10 modes of our DFT code, at constant volume.", "known_error": "They weren't checked against measurements. They leave out anharmonicity, expansion, the glass transition and the configurational entropy.", "heat_capacity_j_per_g_k": {"100 K": 0.193, "150 K": 0.299, "200 K": 0.383, "250 K": 0.449, "300 K": 0.5, "400 K": 0.567, "500 K": 0.608, "600 K": 0.633}, "vibrational_entropy_at_300_k_j_per_k_and_mole_of_atoms": 17.8, "zero_point_energy_mev_per_atom": 76.9}, "vibrations": {"method": "Our sums over the same harmonic r²SCAN+rVV10 modes and Allen–Feldman diffusivities of our DFT code, with the cells pooled. A participation ratio is 1 where all atoms share a mode's energy equally.", "known_error": "They weren't checked against measurements. In four cells of various glasses, VASP's wavenumbers agreed within about 5 cm⁻¹ (root mean square). So small a cell describes the lowest band poorly, and overstates a localised mode's participation ratio.", "columns": ["per cent of the modes", "their mean diffusivity in mm²/s", "per cent of the conductivity at 300 K", "their mean participation ratio at Γ", "per cent of the infrared intensity at Γ, by the Born charges of every cell"], "by_wavenumber_per_cm": {"0 to 100": [7.1, 0.66, 17.6, 0.2, 1.2], "100 to 200": [16.1, 0.449, 26.4, 0.36, 4.5], "200 to 300": [16.9, 0.369, 21.1, 0.44, 10.8], "300 to 400": [14.2, 0.334, 14.4, 0.42, 14.3], "400 to 500": [11.5, 0.275, 8.4, 0.34, 14.9], "500 to 600": [9.2, 0.249, 5.0, 0.28, 15.0], "600 to 700": [7.9, 0.221, 3.2, 0.23, 13.6], "700 to 800": [7.5, 0.213, 2.3, 0.18, 13.6], "800 to 900": [7.1, 0.18, 1.5, 0.14, 8.3], "900 to 1000": [2.2, 0.138, 0.3, 0.05, 3.6], "1000 to 1100": [0.2, 0.014, 0.0, 0.02, 0.3]}}, "dielectric_response": {"method": "Perturbation theory in r²SCAN+rVV10 by our DFT code, on a shifted 2×2×2 mesh, with the ions' part from the harmonic modes at Γ. One soft mode can dominate that part in a cell, so these are medians over every cell.", "known_error": "These weren't themselves checked against measurements. In 356 oxide cells both constants were a median 2% above those of a method in VASP, whose static constant erred by about 25% against measured oxides. That one was 1.6 to 1.8 times too high for five of nine films with much La or Zr, and only 0.4 to 0.6 of the four highest measured constants, those of Nb₂O₅, SrTa₂O₆, LaLuO₃ and a bismuth borate.", "electronic_dielectric_constant": 3.49, "static_dielectric_constant": 14.0, "mean_born_charges_e": {"Al": 2.87, "Ge": 3.48, "La": 4.08, "O": -2.07, "Zr": 4.73}}, "run_times": ["r²SCAN+rVV10 relaxation, perturbation theory with a field and Allen–Feldman sums in our DFT code, 6 runs (99 to 104 atoms): 439 to 581 s each on 16 vCPUs (AMD EPYC)."]}